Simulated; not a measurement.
{"formula": "Ba5Au2O8", "space_group": "I4/mmm", "property": "spin–orbit splittings at the band edges", "method": {"name": "r²SCAN with spin–orbit coupling", "program": "dft", "known_error": "In our tests on 11 semiconductors with no atom heavier than tellurium, r²SCAN's split-off energies were typically 5% under the measured ones (in Carrier and Wei, arXiv:cond-mat/0403409), while its gaps are usually too narrow, and its spin splittings have had only one test against measurement (Sakano et al., arXiv:1205.3005)."}, "notes": ["The bands, and so the gap, were made self-consistent with spin–orbit coupling, with no atom moved.", "The crystal has an inversion, which with time reversal keeps every level twofold, so no band's spins are split.", "Coordinates of k are in the reciprocal axes of the conventional cell.", "The remaining notes are on the crystal's structure and ground state.", "In our tests on compounds of Rh, Ir, Pd, Pt or Au with oxygen or a halogen, the gap in r²SCAN was typically 30 to 50% narrower than HSE06's, which may itself be too wide."], "structure": {"cell": {"a": 8.662, "c": 7.01}, "sites": [["Ba", "2a", 0, 0, 0], ["Ba", "8h", 0.2775, 0.2775, 0], ["Au", "4d", 0, 0.5, 0.25], ["O", "16n", 0, 0.2647, 0.2352]], "relaxed_in": "r²SCAN", "starting_structure": "a calculated one, made by putting other elements into a structure from the Materials Project or the Crystallography Open Database and relaxing it with the learned potential PET-OMat"}, "values": {"r²SCAN_gap_without_the_coupling_eV": 1.67, "r²SCAN_gap_with_the_coupling_eV": 1.67, "valence_top_at": "zone-boundary point k = (1, 0, 0)", "conduction_bottom_at": "zone-boundary point k = (1, 0, 0)", "valence_spin_splitting_meV": 0, "valence_spin_splitting_coefficient_α_eV_Å": 0, "conduction_spin_splitting_meV": 0, "conduction_spin_splitting_coefficient_α_eV_Å": 0}, "ground_state": {"method": "r²SCAN", "program": "dft", "energy_above_hull_meV_per_atom": 0, "magnetic_order": "none"}, "notes_on_the_results": {"notes": ["Without the coupling, neither edge is a threefold level that lies clear of the other bands, so no split-off energy is given."]}, "run_times": {"this_property": ["r²SCAN+SOC single point with band energies (15 atoms, 32 k-points, with a search for the band edges over many further k-points): 18 s on 16 vCPUs (AMD EPYC)."]}}